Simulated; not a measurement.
{"formula": "Cs3CoI5", "space_group": "Pnma", "property": "band gap", "method": {"name": "HSE06, without phonons or spin–orbit coupling, but for the values that name the coupling", "program": "dft", "known_error": "In our tests on 44 magnetic insulators of 3d metals, HSE06 missed the measured gap, mostly an edge of absorption, by 0.7 eV on average, and was usually too wide."}, "notes": ["Excitations within a partly filled d shell can absorb light far below this gap.", "That is with the moments along c, and is only an estimate, since a magnet's band edges may be other states in the two methods.", "Coordinates of k are in the reciprocal axes of the conventional cell.", "The remaining notes are on the crystal's structure and ground state.", "r²SCAN+U+rVV10 can choose the wrong magnetic order, or give one to a crystal that really has none."], "caution": "The crystal's structure or ground state is in some doubt; see the notes after the results.", "values": {"band_gap_eV": 3.28, "gap_type": "indirect, but nearly direct", "valence_top_at": "Γ", "conduction_bottom_at": "zone-boundary point k = (0, 0.5, 0.5)", "least_direct_gap_eV": 3.3, "least_direct_gap_at": "zone-boundary point k = (0, 0.5, 0)", "band_gap_with_spin_orbit_eV": 3.08, "sizes_of_the_largest_moments_within_atomic_spheres_μB": {"Co": 2.6}}, "structure": {"cell": {"a": 9.863, "b": 11.608, "c": 14.484}, "sites": [["Cs", "4c", 0.0842, 0.25, 0.0469], ["Cs", "8d", 0.0784, 0.0129, 0.3267], ["Co", "4c", 0.1876, 0.25, 0.6051], ["I", "4c", 0.1396, 0.25, 0.7821], ["I", "4c", 0.3258, 0.25, 0.264], ["I", "4c", 0.4652, 0.25, 0.9921], ["I", "8d", 0.1913, 0.5578, 0.0629]], "relaxed_in": "r²SCAN+U+rVV10 (U = 2.3 eV on Co)", "starting_structure": "a measured one from the Crystallography Open Database"}, "ground_state": {"method": "r²SCAN+U+rVV10", "program": "dft", "energy_above_hull_meV_per_atom": 0, "band_gap_eV": 2.46, "band_gap_with_spin_orbit_eV": 2.26, "magnetic_order": "antiferromagnetic"}, "notes_on_the_results": {"notes": ["The gap with spin–orbit coupling is HSE06's, less the 0.20 eV that the coupling takes from the gap in r²SCAN+U+rVV10 on this structure.", "The remaining notes are on the crystal's structure and ground state.", "The ground state's band edges weren't searched for again with spin–orbit coupling, so its gap with that may be too wide."]}, "run_times": {"this_property": ["HSE06 single point with band energies (36 atoms, 4 k-points, bands at 2 k-points, spin-polarised): 3.8 min on 32 vCPUs (Intel Xeon)."]}}